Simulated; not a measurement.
{"formula": "LaSiO3F", "space_group": "P-62c", "property": "Seebeck coefficient against doping and temperature", "of": {"carriers": "holes"}, "method": {"name": "Boltzmann equation at a constant relaxation time, on r²SCAN's bands with spin–orbit coupling", "program": "The DFT code and BoltzTraP2 26.3.1", "known_error": "In our only tests with gaps over 1 eV in r²SCAN, on three oxides and TiCoSb, whose gaps reach 2.2 eV, it fell short of all 14 measured coefficients, typically by a third. Our checks add no k-points between the lines that a note describes, so a value can occasionally be off by several times what they show, above all where many bands cross near an edge, as in a supercell."}, "notes": ["Each mass is that of one parabolic band with as many holes and the same conductivity or Seebeck coefficient.", "While one sign of carrier conducts, the coefficient depends on how the relaxation time changes with energy, and not on its length. The second set of values has scattering in proportion to the density of states, which in doped crystals missed measurements by more, nearly always falling short, and sometimes had the wrong sign.", "Doping only moves the Fermi level in the static crystal's bands, which is crude at 10²¹ per cm³. Phonon drag and polarons are left out, and whether the crystal can be so doped or so heated isn't calculated.", "The remaining notes are on the crystal's structure and ground state.", "The gap in r²SCAN is typically 20 to 30% too narrow, by our tests."], "caution": "Some of these results are doubtful; see the notes after them.", "structure": {"cell": {"a": 7.082, "c": 10.892}, "sites": [["La", "6g", 0.3558, 0, 0], ["Si", "6h", 0.0468, 0.7751, 0.25], ["O", "6h", 0.2351, 0.0414, 0.25], ["O", "12i", 0.0772, 0.6815, 0.1232], ["F", "2a", 0, 0, 0], ["F", "4f", "1/3", "2/3", 0.5749]], "relaxed_in": "r²SCAN", "starting_structure": "a measured one from the Crystallography Open Database"}, "values": {"net_doping_per_cm3": [1e+18, 1e+19, 1e+20, 1e+21], "seebeck_coefficient_microvolt_per_K": {"300 K": [695, 497, 301, 120], "600 K": [766, 568, 370, 175], "900 K": [794, 596, 397, 198]}, "seebeck_coefficient_with_scattering_by_density_of_states_microvolt_per_K": {"300 K": [652, 454, 261, 95], "600 K": [735, 537, 340, 149], "900 K": [771, 573, 374, 178]}, "seebeck_coefficient_by_axis_microvolt_per_K": {"a": {"300 K": [636, 438, 241, 61], "600 K": [719, 520, 323, 141], "900 K": [778, 580, 383, 196]}, "c": {"300 K": [705, 507, 310, 126], "600 K": [771, 573, 374, 178], "900 K": [796, 597, 398, 198]}}, "conductivity_over_relaxation_time_1e18_per_ohm_m_s": {"300 K": [0.011, 0.11, 1.1, 9.6], "600 K": [0.009, 0.09, 0.9, 8.4], "900 K": [0.0075, 0.075, 0.75, 7.0]}, "conductivity_over_relaxation_time_by_axis_1e18_per_ohm_m_s": {"a": {"300 K": [0.0024, 0.023, 0.22, 1.2], "600 K": [0.0012, 0.012, 0.12, 0.91], "900 K": [0.00089, 0.0089, 0.087, 0.75]}, "c": {"300 K": [0.027, 0.27, 2.7, 26], "600 K": [0.025, 0.25, 2.5, 23], "900 K": [0.021, 0.21, 2.1, 20]}}, "fermi_level_below_the_valence_band_top_eV": {"300 K": [-0.15, -0.09, -0.02, 0.06], "600 K": [-0.35, -0.23, -0.11, 0.03], "900 K": [-0.57, -0.39, -0.21, -0.02]}, "conductivity_mass_in_electron_masses": {"300 K": [2.6, 2.6, 2.7, 2.9], "600 K": [3.1, 3.1, 3.1, 3.4], "900 K": [3.7, 3.7, 3.8, 4.0]}, "seebeck_mass_in_electron_masses": {"300 K": [4.8, 4.8, 4.8, 4.5], "600 K": [4.1, 4.1, 4.1, 3.8], "900 K": [3.4, 3.4, 3.4, 3.1]}, "highest_power_factor_over_relaxation_time_1e10_W_per_m_K2_s": {"300 K": 15, "600 K": 26, "900 K": 27}, "doping_at_that_power_factor_per_cm3": {"300 K": 6e+20, "600 K": 1e+21, "900 K": 1e+21}, "seebeck_coefficient_at_that_power_factor_microvolt_per_K": {"300 K": 159, "600 K": 178, "900 K": 198}, "gap_of_these_bands_eV": 5.42}, "ground_state": {"method": "r²SCAN", "program": "dft", "energy_above_hull_meV_per_atom": 0, "magnetic_order": "none"}, "notes_on_the_results": {"notes": ["The bands have a gap of 5.42 eV, against a gap of 5.50 eV without spin–orbit coupling. r²SCAN puts empty f bands too low and filled ones too high, so these results would be unreliable if the narrow f bands of La lay near a band edge, which this calculation doesn't tell.", "Within 0.3 eV of their top, the valence bands have maxima at K (2 valleys), at Γ (one valley, 0.10 eV lower) and at K (2 valleys, in one spin–orbit branch, 0.22 eV lower). Valleys with a barrier of under 15 meV between them count as one. Where the coupling parts the spins, a valley that is named for a point may lie beside it. Where two bands cross, the interpolation can make the crossing look like a valley.", "The sums count the calculated bands' states within 1.2 eV of the band edges, with BoltzTraP2's limit on the Fermi function's argument (fd._FD_XMAX) set to 60. For the second set, our script finds the mean squared velocity at each energy in bins of 0.005 meV, on up to eight randomly shifted k-meshes.", "BoltzTraP2 interpolated the bands from 144 k-points that symmetry leaves distinct, and misses further points near the edges by about 1 meV. The crystal's lattice planes lie up to 10.9 Å apart, so each k-point near a band edge was put on a line of 16 across the zone, at right angles to those planes. As a check, the sums were repeated with lines of half as many, and with a Fourier series that is smoother from one line to the next, each time with other random shifts. That changes the given tables of Seebeck coefficients and conductivities by 4% or less, with a coefficient's size taken as at least 86 μV/K and at most 500.", "The values without an axis are for grains of all orientations side by side. It can conduct under 5% as well in the plane of a and b as it does at best, so the coefficient there is of little use.", "The highest power factor is sought among the dopings of 10¹⁷ to 10²¹ per cm³ that give the coefficient the carriers' own sign, and leave the Fermi level within 0.5 eV of the gap. At 900 K it is still rising at one of those limits."]}, "run_times": {"this_property": ["r²SCAN+SOC single point with band energies, 2 runs (36 atoms, 48 k-points): 47 s (bands at 18 k-points) and 2.8 min (bands at 87 k-points) on 16 vCPUs (AMD EPYC).", "r²SCAN+SOC single point with band energies (36 atoms, 48 k-points, bands at 81 k-points): 6.0 min on 16 vCPUs (Intel Xeon).", "BoltzTraP2, band interpolation and Boltzmann transport, 3 runs (36 atoms, 104 bands): from 1.8 min (144 irreducible k-points) to 1.9 min (80 irreducible k-points) on 4 vCPUs (AMD EPYC), summing to 5.5 min.", "BoltzTraP2, band interpolation and search for valleys (36 atoms, 104 bands, 69 irreducible k-points): 5 s on 4 vCPUs (AMD EPYC).", "Together these used 2.9 vCPU-hours."]}}